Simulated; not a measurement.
{"formula": "MoPt2", "space_group": "Cmcm", "property": "optical response and colour of a metal", "method": {"name": "r²SCAN", "program": "dft", "known_error": "In our tests on 21 metals, its reflectance near 633 nm missed the measured one by 4 percentage points in the median, but by 19 to 28 in copper, TiN and AuAl₂, and in an earlier test by 38 in VN."}, "notes": ["The spectrum is that of independent particles, without local fields or spin–orbit coupling. The free electrons' damping isn't calculated, but taken as 0.1 eV. The transitions between bands are smeared by 0.1 eV, and their lifetimes, which would smooth peaks and dips, are left out.", "A reflectance is a flat surface's at normal incidence, and the colour is that of its mirror reflection in daylight. They and ε are means over polarisations. The film is free-standing and has that mean ε, and the sunlight is AM1.5G. The sphere is far smaller than the wavelength, and a value for a range is a mean over photon energy. The dip is the lowest clear local minimum from 390 to 750 nm, and its place is only rough.", "The lowest plasmon is taken as the first energy at which ε₁ rises through zero with an ε₂ under 2, or under 5 if that zero is sharp."], "caution": "The crystal's structure or ground state is in some doubt; see the notes after the results.", "values": {"unscreened_plasma_energy_of_free_electrons_eV": 5.41, "least_unscreened_plasma_energy_over_polarisations_eV": 4.02, "polarisation_of_plasmon_and_onset": "along a", "lowest_plasmon_eV": null, "interband_onset_eV": null, "reflectance_percent": {"450 nm": 61, "550 nm": 61, "633 nm": 59, "650 nm": 59}, "permittivity_at_633_nm": {"ε1": 8.0, "ε2": 34}, "dip_in_reflectance": {"wavelength_nm": 650, "reflectance_percent": 59}, "interband_ε2": {"0.5 eV": 51, "0.75 eV": 45, "1 eV": 41, "1.25 eV": 40, "1.5 eV": 38, "2 eV": 34, "3 eV": 30, "5 eV": 10}, "colour_CIELAB": {"L*": 82, "a*": 0, "b*": -1, "C*": 1}, "sunlight_absorbed_by_an_opaque_piece_percent": 36, "daylight_through_a_10_nm_film_percent": 12, "width_of_hyperbolic_range_eV": 0.0, "absorption_of_a_small_sphere_in_water_um2_per_um3": {"400 to 700 nm": 7.9, "700 to 1350 nm": 3.3}, "mean_interband_ε2_from_800_to_2500_nm": 42}, "structure": {"cell": {"a": 2.754, "b": 14.625, "c": 4.505}, "sites": [["Mo", "4c", 0, 0.1144, 0.25], ["Pt", "4c", 0, 0.4486, 0.25], ["Pt", "4c", 0, 0.7795, 0.25]], "relaxed_in": "r²SCAN", "starting_structure": "a calculated one from the Alexandria database"}, "ground_state": {"method": "r²SCAN", "program": "dft", "energy_above_hull_meV_per_atom": 28, "magnetic_order": "none"}, "notes_on_the_results": {"notes": ["The free electrons' plasma energy is 5.41 eV (7.2 along a, 4.4 along b and 4.0 along c). The plasmon is given for light polarised along a, where the crystal conducts best. That polarisation's ε₁ first rises through zero at 2.06 eV, but with an ε₂ of 27 that is too damped to count as a plasmon. That polarisation has no plasmon up to 24 eV.", "For light polarised along a, the ε₂ of the transitions between bands is already over 1 at 0.3 eV, the lowest energy that is looked at, so no onset is given.", "At 633 nm, by axis, ε is −1.3 + 27i along a, 18 + 31i along b and 7.3 + 44i along c. Depending on the polarisation, it reflects 59% along a, 56% along b and 63% along c, a contrast of 8 points by the unrounded values.", "The absorption of a small sphere of it in water has no strong, clear peak between 0.5 and 5 eV, but rises to 48 μm² per μm³ by 5 eV. The sphere's plasmon needs ε₁ near −3.5 and a small ε₂.", "From 0.56 eV to 2.05 eV, ε₁ is negative for one polarisation and positive for another, and that is the widest of several such stretches. But to count as hyperbolic it has to be larger in size than ε₂ in both, and no such range is 0.05 eV wide. Within that stretch it comes nearest at 0.89 eV, where ε is −46 + 53i along a, 2.3 + 41i along b and 26 + 50i along c.", "The remaining notes are on the crystal's structure and ground state.", "The crystal lies 28 meV per atom above another structure of this formula, one from the Materials Project in space group Immm."]}, "run_times": {"this_property": ["r²SCAN single point with independent-particle optics (6 atoms, 864 k-points, 432-point k-mesh for the optics, 111 bands, k·p interpolation between the k-points): 76 s on 4 vCPUs (AMD EPYC)."]}}